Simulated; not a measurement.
{"formula": "SrGa2S4", "space_group": "Fddd", "property": "relaxed structure and ground state", "method": {"name": "optB88-vdW", "program": "VASP 6.6.1", "in_general": "The crystal is relaxed with density functional theory in VASP, a plane-wave PAW code, using optB88-vdW, a nonlocal van der Waals functional, with spin. DFT starts from a learned potential's guess (PET-MAD or PET-OMat) where that lies near the starting structure, and from the starting structure too where the guess goes far. A few collinear magnetic orders are tried wherever a moment survives, and the relaxation keeps the starting symmetry unless such an order lowers it. All this is at 0 K, for perfectly ordered crystals, without zero-point energy, spin–orbit coupling or a Hubbard U. VASP gives the energies, forces and stresses, and our own optimiser moves the atoms and the cell, with the stress corrected for the finite cutoff."}, "structure": {"origin_choice": 2, "cell": {"a": 12.328, "b": 20.629, "c": 20.897}, "sites": [["Sr", "8a", 0.125, 0.125, 0.125], ["Sr", "8b", 0.125, 0.125, 0.625], ["Sr", "16g", 0.125, 0.125, 0.373], ["Ga", "32h", 0.0862, 0.304, 0.2498], ["Ga", "32h", 0.1239, 0.2625, 0.7505], ["S", "32h", 0.0011, 0, 0.9165], ["S", "32h", 0.0012, 0.2503, 0.6668], ["S", "32h", 0.0035, 0.3445, 0.4989], ["S", "32h", 0.0155, 0.0793, 0.7511]], "relaxed_in": "optB88-vdW", "starting_structure": "a calculated one from the Materials Project", "before_relaxation": {"space_group": "Fddd", "origin_choice": 2, "cell": {"a": 12.242, "b": 20.575, "c": 20.993}, "sites": [["Sr", "8a", 0.125, 0.125, 0.125], ["Sr", "8b", 0.125, 0.125, 0.625], ["Sr", "16g", 0.125, 0.125, 0.3733], ["Ga", "32h", 0.0857, 0.3034, 0.2499], ["Ga", "32h", 0.1235, 0.2628, 0.7504], ["S", "32h", 0.001, 0, 0.9179], ["S", "32h", 0.0011, 0.2503, 0.6683], ["S", "32h", 0.0061, 0.3452, 0.499], ["S", "32h", 0.0149, 0.0772, 0.751]]}}, "values": {"volume_Å3_per_atom": 23.73, "density_g_per_cm3": 3.55, "formation_energy_eV_per_atom": -1.275, "band_gap_eV": 2.71, "least_direct_gap_eV": 2.73, "magnetic_order": "none"}, "notes_on_the_results": {"notes": ["Relaxed SrGa₂S₄: space group Fddd, 56 atoms in the primitive cell, 23.73 Å³ per atom, 3.55 g/cm³", "Neighbours: Sr1, Sr2 and Sr3 have 8 S at 3.10 to 3.14 Å. Ga1 and Ga2 have 4 S at 2.27 to 2.33 Å [GaS₄, with angles of 97 to 124°]. S1 and S2 have 2 Ga at 2.32 to 2.33 Å (83° apart) and 2 Sr at 3.11 to 3.14 Å. S3 and S4 have 2 Ga at 2.27 to 2.33 Å (112° apart) and 2 Sr at 3.10 to 3.11 Å. The shortest Ga–Ga distance is 3.08 Å and Sr–Ga 3.86 Å.", "Formation energy: −1.275 eV per atom, from fcc Sr (space group Fm-3m), α-Ga (space group Cmce) and orthorhombic S₈ (space group Fddd).", "Magnetism: no moments survive from a start with parallel spins.", "Band gap (optB88-vdW): 2.71 eV, indirect, from a point near k = (0, 0.75, 0) to a point near k = (0, 0.33, 0). At their nearest, the two edges' k-points lie 0.13 Å⁻¹ apart. The least direct gap is 2.73 eV, at a point near k = (0, 0.44, 0). Here k is in the reciprocal axes of the conventional cell."]}, "run_times": {"this_calculation": ["The learned potential PET-MAD, first guess at the structure, which DFT may not use (56 atoms): 9 s on 4 vCPUs (AMD EPYC).", "VASP, optB88-vdW single point, 2 runs (56 atoms): 5.3 min (4 k-points, spin-polarised, light settings) and 23 min (16 k-points) on 32 vCPUs.", "The learned potential PET-OMat, finite-difference Hessian to precondition DFT's relaxation (56 atoms): 12 s on 4 vCPUs (AMD EPYC).", "VASP, optB88-vdW relaxation (56 atoms, 4 k-points, 4 steps): 14 min on 32 vCPUs (AMD EPYC).", "VASP, optB88-vdW single point with band energies (56 atoms, 2×2×2 k-mesh, bands at 56 k-points): 76 min on 32 vCPUs (AMD EPYC).", "Together these used 63 vCPU-hours."]}}